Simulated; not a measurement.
{"formula": "LaCuSe2", "space_group": "P2_1/c", "property": "point defect", "of": {"defect": "interstitial Se"}, "method": {"name": "r²SCAN supercell at one k-point, searched from several starting structures in PBEsol, corrected for its size, and set against HSE06's band edges", "program": "VASP 6.6.1, with our DFT code for the band edges and the permittivity, and pydefect 0.10.1 for the correction"}, "notes": ["Charges from +2 to −2 were calculated, in a supercell of 48 atoms whose images lie 10.2 Å apart. There, at one mean-value k-point, away from Γ, VASP relaxed 16 defect structures with PBEsol, and then, with r²SCAN, the best at each charge that the defect held. A relaxation stops, often at its first step in the second functional, once it is predicted to gain under 4 meV more in the first or 8 meV in the second, and that gain is counted. One that runs out of steps may have up to 50 meV left. The size correction (after Kumagai and Oba) uses a static permittivity of 17 to 21 by axis.", "The remaining notes are on the crystal's structure and ground state.", "r²SCAN puts Cu's and Ag's filled d levels too high, so such a compound's gap is typically 0.6 to 1.1 eV too narrow, and can close."], "caution": "Some of these results are doubtful; see the notes after them.", "structure": {"cell": {"a": 6.853, "b": 7.596, "c": 7.24, "beta": 97.26}, "sites": [["La", "4e", 0.191, 0.0503, 0.2999], ["Cu", "4e", 0.4314, 0.6571, 0.452], ["Se", "4e", 0.0901, 0.7249, 0.4985], ["Se", "4e", 0.4088, 0.1144, 0.7229]], "relaxed_in": "r²SCAN", "starting_structure": "a measured one from the Crystallography Open Database"}, "values": {"host_band_gap_eV": 1.72, "stable_charges": [0, -2], "further_charges_may_be_stable": true, "transition_levels": [{"charges": "0/-2", "above_valence_band_eV": 1.44, "below_conduction_band_eV": 0.28}], "formation_energy_with_fermi_level_at_valence_band_top_eV": {"+2": 2.46, "+1": 1.82, "0": 1.53, "-2": 4.42}, "formation_energy_with_fermi_level_in_mid_gap_eV": 1.53, "growth_for_these_energies": {"favours_the_defect": "most", "chemical_potentials_from_elements_at_0_K_eV": {"Se": -0.32}, "in_equilibrium_with": ["solid Cu₃Se₂ from the Materials Project", "solid La₁₀Se₁₉ from the Materials Project"]}, "opposite_growth": {"chemical_potentials_from_elements_at_0_K_eV": {"Se": -0.61}, "in_equilibrium_with": ["elemental Cu", "solid La₂Se₃ (structure by analogy)"], "adds_to_formation_energy_eV": 0.29}}, "ground_state": {"method": "r²SCAN", "program": "our DFT code", "energy_above_hull_meV_per_atom": 0, "magnetic_order": "none"}, "notes_on_the_results": {"notes": ["Aligned by the mean electrostatic potential, HSE06's valence-band top lies 0.42 eV below r²SCAN's, and its conduction-band bottom 0.09 eV above r²SCAN's, whose gap is 1.21 eV with the supercell's settings. Unless it is said below, a deep level stays put while those edges move, so its depth changes by that edge's shift.", "The level (0/−2) is where those two charges cross, but the charge −1 may be stable between them, since the search for a trapped hole found only one that has at most a quarter of its orbital on any one atom, and whose depth this method can't give. Such a carrier can still be a small polaron that one atom shares with its neighbours. By r²SCAN or r²SCAN+rVV10, with the self-interaction taken out, most that we examined had over two thirds of their orbital on seven atoms. The charge of 0 may not be stable at all, since the state at a charge of −1 may lie lower. No positive state was found to be stable in the gap (though the crossing (+1/0) lies only 0.28 eV inside the valence band).", "At a charge of −2, it has 2 Cu at 2.36 to 2.40 Å and 3 La at 2.85 to 3.19 Å, and one Se atom has moved 1.1 Å away from it. At a charge of 0, it has 1 Se at 2.36 Å and 2 Cu at 2.39 to 2.42 Å, and one Se atom has moved 1.2 Å away from it.", "From its element at 0 K, whatever else that would form, it costs 0.32 eV less.", "Much of the conduction-band bottom lies on La, whose 4f levels r²SCAN misplaces, so the defect's levels are less sure than usual.", "These further numbers aren't settled. A state at a charge of −1 isn't counted, since a carrier might trap itself more deeply. If it is counted, then by r²SCAN's own states, at +2, +1, 0, −1 and −2, the metastable (−1/−2) lies 0.33 eV below the conduction-band bottom. At a charge of −1 the search for a trapped hole found one that is bound by 1.13 eV, but only 22% of it lies on its leading atom. The distortion that traps the hole costs 0.35 eV, so that its light would peak at 0.25 eV.", "At a charge of +2 and +1, where it isn't stable, the last carriers may be the band's own, which only so small a cell holds near the defect. Only its likeliest places were calculated, so a lower one may have been missed. Only the nearest neighbours are listed, so longer bonds may be left out."], "on_the_method": {"known_error": "This sort of defect wasn't checked systematically, but donors' levels deeper than 0.1 eV were 0.4 eV from measured ones on average, and anion vacancies' 0.6 eV; formation energies were 0.5 eV off for Schottky and Frenkel pairs, nearly all in halides, and a like calculation of neutral oxygen vacancies was 0.8 eV off."}}, "run_times": {"this_property": ["Our DFT code, r²SCAN single point (16 atoms, 36 k-points): 19 s on 4 vCPUs (AMD EPYC).", "Our DFT code, HSE06 single point with band energies (16 atoms, 40 k-points, bands at 1 k-point): 4.7 min on 16 vCPUs (AMD EPYC).", "Our DFT code, r²SCAN single point with band energies (16 atoms, 60 k-points, bands at 4 k-points): 26 s on 4 vCPUs (AMD EPYC).", "Our DFT code, r²SCAN DFPT Γ-point phonons, permittivity and Born charges with their ground state (16 atoms, 60 k-points, further k-points of its own for the field's response): 4.2 min on 16 vCPUs (AMD EPYC).", "pydefect, finite-size charge corrections, 20 runs: 2 to 5 s each on 4 vCPUs, summing to 48 s.", "Its runs, timed or not, include those on the perfect crystal, and any on an element, but not those behind its hull of competing phases."]}}